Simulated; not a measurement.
{"formula": "C14H20N2NaO2P", "space_group": "Cc", "property": "refractive index and optical absorption", "method": {"name": "r²SCAN+rVV10 by independent particles, moved to HSE06's gap, without excitons, local fields, phonons or spin–orbit coupling", "program": "dft", "known_error": "In our tests on 54 crystals with direct gaps over 1.2 eV, it missed the refractive index measured below the gap by 3% on average, while Abbe numbers were about a quarter too high, and absorption near the edge was often only half the measured."}, "notes": ["Local fields would lower the index and the absorption most for light polarised perpendicular to its chains.", "The onsets share the error of HSE06's gap. In our tests on 150 semiconductors to which it gave 1 to 4 eV, HSE06 missed the measured gap by 0.3 eV on average, and was up to about 1 eV too narrow in ionic ones.", "Coordinates of k are in the reciprocal axes of the conventional cell.", "The remaining notes are on the crystal's structure and ground state.", "The gap in r²SCAN+rVV10 is typically 20 to 30% too narrow, by our tests."], "values": {"refractive_index_at_long_wavelengths": 1.72, "electronic_permittivity": 2.94, "refractive_index_at_589_nm": 1.77, "refractive_index_at_589_nm_by_polarisation": {"along b": 1.68, "at 17° from c": 1.73, "at 12° from a": 1.9}, "birefringence_at_long_wavelengths": 0.177, "birefringence_at_589_nm": 0.225, "abbe_number": 15, "onset_of_direct_absorption_at_1_per_μm_eV": 3.85, "onset_above_band_gap_eV": 0.0, "onset_of_direct_absorption_at_10_per_μm_eV": 3.86, "direct_absorption_at_589_nm_per_μm": 0, "efficiency_of_an_ideal_solar_cell_0.5_μm_thick_by_direct_absorption_percent": 0.2}, "structure": {"cell": {"a": 14.89, "b": 8.297, "c": 12.319, "beta": 95.03}, "sites": [["Na", "4a", 0.0089, 0.1687, -0.001], ["C", "4a", 0.0144, 0.3733, 0.3358], ["C", "4a", 0.0586, 0.4421, 0.5199], ["C", "4a", 0.0513, 0.297, 0.4436], ["C", "4a", 0.1833, 0.2361, 0.1635], ["C", "4a", 0.2354, 0.0766, 0.0235], ["C", "4a", 0.2291, 0.2971, 0.6991], ["C", "4a", 0.2266, 0.3535, 0.8065], ["C", "4a", 0.2668, 0.1456, 0.2086], ["C", "4a", 0.3147, 0.1156, 0.1055], ["C", "4a", 0.3012, 0.3315, 0.6395], ["C", "4a", 0.2963, 0.4447, 0.8563], ["C", "4a", 0.3724, 0.4257, 0.6873], ["C", "4a", 0.37, 0.4829, 0.7971], ["C", "4a", 0.449, -0.0045, 0.3747], ["P", "4a", 0.0098, 0.0789, 0.7311], ["O", "4a", 0.1615, 0.1743, 0.0542], ["O", "4a", 0.4923, 0.0575, 0.4754], ["N", "4a", 0.4484, 0.5297, 0.1405], ["N", "4a", 0.444, 0.4276, 0.3319], ["H", "4a", 0.0444, 0.4129, 0.6033], ["H", "4a", 0.0033, 0.2086, 0.4702], ["H", "4a", 0.0682, 0.435, 0.2973], ["H", "4a", 0.125, 0.4989, 0.5218], ["H", "4a", 0.1162, 0.2374, 0.4387], ["H", "4a", 0.1251, 0.216, 0.2098], ["H", "4a", 0.1733, 0.2251, 0.6637], ["H", "4a", 0.2164, 0.0507, 0.5282], ["H", "4a", 0.1691, 0.3236, 0.8511], ["H", "4a", 0.1964, 0.3657, 0.1586], ["H", "4a", 0.2466, 0.1061, 0.9394], ["H", "4a", 0.2484, 0.0308, 0.2443], ["H", "4a", 0.3035, 0.2867, 0.5569], ["H", "4a", 0.3066, 0.2161, 0.2699], ["H", "4a", 0.2951, 0.5142, 0.4398], ["H", "4a", 0.3489, 0.2253, 0.0816], ["H", "4a", 0.3637, 0.0177, 0.1136], ["H", "4a", 0.385, 0.062, 0.8903], ["H", "4a", 0.4356, 0.0974, 0.3198], ["H", "4a", 0.4818, 0.2131, 0.7785]], "relaxed_in": "r²SCAN+rVV10", "starting_structure": "a measured one from the Crystallography Open Database"}, "ground_state": {"method": "r²SCAN+rVV10", "program": "dft", "energy_above_hull_meV_per_atom": 213, "magnetic_order": "none"}, "notes_on_the_results": {"notes": ["Every transition is moved up by 0.62 eV, which makes the least direct gap 3.85 eV, as in HSE06. That is also its band gap.", "The transition across r²SCAN+rVV10's least direct gap, at the zone-boundary point k = (1, 0, 0), is allowed: its Kane energy 2|p|²/m is 2.12 eV, as a mean over polarisations. That is summed over the 2 transitions within about 0.03 eV of the lowest. Another strong transition lies only 0.07 eV higher, and isn't counted.", "Some polarisation reaches 1 per μm at 3.85 eV, and at 4.02 eV all of them do, a spread of 0.17 eV. The first polarisation lies at 3° from a and the last nearly perpendicular to the ab plane, 89° apart.", "Up to 11 eV, the mean ε₂, smoothed, has peaks of 4.1 at 4.0 eV, 4.3 at 5.9 eV and 2.0 at 7.7 eV.", "The remaining notes are on the crystal's structure and ground state.", "Its volume ends 8% smaller than in the measured structure from which it began. The calculation leaves out thermal and zero-point expansion."]}, "run_times": {"this_property": ["HSE06 single point with band energies (80 atoms, 9 k-points, bands at 5 k-points): 89 s on 16 vCPUs (AMD EPYC).", "r²SCAN+rVV10 single point with independent-particle optics, 2 runs (80 atoms, 24 k-points): 52 s (1 k-point for the optics, 110 empty bands) and 33 min (187 empty bands) on 16 vCPUs (AMD EPYC).", "Together these used 9.5 vCPU-hours."]}}